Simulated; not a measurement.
{"formula": "Ba2CaYTe4", "space_group": "P2/m", "property": "relaxed structure and formation energy", "method": {"name": "r²SCAN+rVV10", "program": "dft"}, "notes": ["A learned potential took the relaxation's first steps, and DFT finished it. No distortion of lower symmetry was looked for, except any that an order of spins or orbitals brings, so the crystal may be unstable against one.", "The values with spin–orbit coupling rest on a further run, with no atom moved. All the others leave it out.", "The hull is built from a list of measured and predicted phases of these elements, in the same method. Most of those were relaxed by a learned potential and then loosely by DFT, which in a few left the potential's cell as it was.", "In our tests the cohesive energies of 22 transition metals missed by 0.4 eV per atom on average, and a compound carries its elements' errors in proportion.", "The states at the Fermi level are averaged over about 0.1 eV.", "A label such as Ba1 counts that element's sites, in the structure's order.", "The formation energy is relative to bcc Ba, fcc Ca, hcp Y (ferromagnetic in r²SCAN+rVV10, unlike the real metal; the moments lower that metal by about 40 meV per Y atom) and trigonal Te.", "Our list of phases has no other structure of this formula, so none was compared."], "structure": {"cell": {"a": 8.011, "b": 4.613, "c": 8.191, "beta": 108.94}, "sites": [["Ba", "1a", 0, 0, 0], ["Ba", "1e", 0.5, 0.5, 0], ["Ca", "1f", 0, 0.5, 0.5], ["Y", "1g", 0.5, 0, 0.5], ["Te", "2m", 0.2446, 0, 0.7194], ["Te", "2n", 0.2647, 0.5, 0.282]], "relaxed_in": "r²SCAN+rVV10", "before_relaxation": {"source": "a calculated one from the Alexandria database", "space_group": "P2/m", "cell": {"a": 8.088, "b": 4.658, "c": 8.25, "beta": 108.99}, "sites": [["Ba", "1a", 0, 0, 0], ["Ba", "1e", 0.5, 0.5, 0], ["Ca", "1f", 0, 0.5, 0.5], ["Y", "1g", 0.5, 0, 0.5], ["Te", "2m", 0.2448, 0, 0.7184], ["Te", "2n", 0.2655, 0.5, 0.2831]]}}, "values": {"formation_energy_eV_per_atom": -1.906, "energy_above_hull_meV_per_atom": 27, "cohesive_energy_eV_per_atom": 4.53, "band_gap_eV": 0.0, "states_at_fermi_level_per_eV_per_atom": 0.28, "unenhanced_sommerfeld_coefficient_mJ_per_K2_per_mol_of_atoms": 0.67, "density_g_per_cm3": 5.3, "volume_Å3_per_atom": 35.79, "magnetic_order": "none", "formation_energy_with_spin_orbit_eV_per_atom": -1.899, "band_gap_with_spin_orbit_eV": 0.0, "states_at_fermi_level_with_spin_orbit_per_eV_per_atom": 0.28, "dimensions_of_bonding": 3, "is_polar": false, "nearest_neighbours_Å": {"Y–Te": 3.13, "Ca–Te": 3.18, "Ba–Te": 3.42}, "neighbours": {"Ba1": "6 Te (4 at 3.46 and 2 at 3.47 Å) [BaTe₆ octahedron, angles 84 to 96°]", "Ba2": "6 Te (2 at 3.42 and 4 at 3.43 Å) [BaTe₆ octahedron, angles 84 to 96°]", "Ca": "6 Te at 3.18 Å [CaTe₆ octahedron, angles 85 to 95°]", "Y": "6 Te (2 at 3.13 and 4 at 3.14 Å) [YTe₆ octahedron, angles 86 to 94°]", "Te1": "1 Y at 3.13 Å, 2 Ca at 3.18 Å and 3 Ba (2 at 3.43 and 1 at 3.47 Å)", "Te2": "2 Y at 3.14 Å, 1 Ca at 3.18 Å and 3 Ba (1 at 3.42 and 2 at 3.46 Å)"}, "lowest_mixture_of_other_formulas": [{"formula": "BaTe", "space_group": "Fm-3m", "share_of_atoms": 0.5, "formation_energy_eV_per_atom": -2.114, "structure_is_from": "the Materials Project"}, {"formula": "CaTe", "space_group": "Fm-3m", "share_of_atoms": 0.25, "formation_energy_eV_per_atom": -1.927, "structure_is_from": "the Materials Project"}, {"formula": "YTe", "space_group": "P6_3/mmc", "share_of_atoms": 0.25, "formation_energy_eV_per_atom": -1.578, "structure_is_by_analogy": true}], "energy_above_that_mixture_meV_per_atom": 27}, "notes_on_the_results": {"notes": ["Through its 6 Te, Ba1 shares edges with 6 Ba, 4 Ca and 2 Y, and corners with 6 Y. Through its 6 Te, Ba2 shares edges with 6 Ba, 2 Ca and 4 Y, and corners with 6 Ca. Through its 6 Te, Ca shares edges with 6 Ba, 2 Ca and 4 Y, and corners with 6 Ba. Through its 6 Te, Y shares edges with 6 Ba, 4 Ca and 2 Y, and corners with 6 Ba.", "The YTe in the mixture lies 35 meV per atom below a measured form, which is in space group Fm-3m (COD 9008769).", "No lower state came from starting with parallel or opposed spins. The first, coarse run had moments, which died in the relaxation."], "on_the_method": {"known_error": "On compounds with a large volume per atom in our tests, it missed measured formation enthalpies by 0.06 eV per atom and volumes by 1.7% on average. Its competing phases and elements may have used any of our builds. Put on one zero, their energies agreed within 0.13 meV per atom in nine of ten, but about one magnetic run in fifty ended in another state."}}, "run_times": {"relaxation_and_ground_state": ["The learned potential PET-MAD, first guess at the structure, which DFT may not use (8 atoms): 10 s on 4 vCPUs (Intel Xeon).", "r²SCAN+rVV10 single point, 6 runs (8 atoms): from 11 s (120 k-points, light settings) to 14 s (128 k-points, light settings) on 4 vCPUs (AMD EPYC), summing to 75 s.", "r²SCAN+rVV10 single point, 7 runs (spin-polarised, light settings): from 7 s (8 atoms, 120 k-points) to 15 s (16 atoms, 70 k-points) on 16 vCPUs (AMD EPYC), summing to 74 s.", "r²SCAN+rVV10 relaxation, 3 runs (8 atoms): from 14 s (324 k-points, 4 steps) to 21 s (140 k-points, spin-polarised, 6 steps) on 16 vCPUs (AMD EPYC), summing to 50 s.", "r²SCAN+rVV10 single point with band energies (8 atoms, 144 k-points, bands at 236 k-points): 12 s on 16 vCPUs (AMD EPYC).", "r²SCAN+rVV10 single point with density of states (8 atoms, 72 k-points, 576-point k-mesh for the density of states): 12 s on 16 vCPUs (AMD EPYC).", "r²SCAN+rVV10+SOC single point with density of states (8 atoms, 72 k-points, 576-point k-mesh for the density of states): 34 s on 16 vCPUs (AMD EPYC).", "Together these used 54 vCPU-minutes."]}}